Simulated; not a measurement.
{"step": "MoCl4* → MoCl3* + Cl*", "covered_by": "CO*, 8 in the cell, or 7.2 a nm²", "face": "Mo(321)", "about": "Part of a network of reactions for the thermal atomic layer deposition of Mo on itself. The slab was cut from the crystal at rev-vdW-DF2's lattice (a = 3.149 Å), and is 8.2 Å thick, with its lowest 45% of atoms held. It has narrow (110) terraces, between close-packed steps. In rev-vdW-DF2's tests of this slab with Cl, CO and an adatom, a finer k-mesh than the energies' moved an energy of adsorption by up to 0.02 eV (0.9%), a wider cell (where the site was the same) by 0.010 eV (0.5%), and more held layers by 0.007 eV (0.4%), where the percentages are of those energies' mean size.", "method": "Plane-wave PAW DFT in our DFT code. rev-vdW-DF2 made the structures and vibrations, from starts that learned potentials proposed, and r²SCAN+rVV10, optB88-vdW and RPBE are single points on those structures. optB88-vdW is close kin to rev-vdW-DF2, so their agreement shows little. RPBE has no dispersion, so it binds large fragments too weakly, to the slab and to each other. A star marks what is adsorbed. Energies are electronic, with no zero-point energy unless they say so. PET-MAD ran with D3 dispersion. The slab is Mo66, with its lowest 30 atoms held, in a cell of 1.11 nm² by 25 Å, with a dipole correction. Its k-mesh is 2×2 shifted for structures and 3×3 for energies, which are extrapolated from a Gaussian smearing of 0.2 eV. Each energy had a search for lower electronic states. rev-vdW-DF2's also tested for a magnet, and the other methods have spin only where it found one. In a bond or a structure the slab's atoms are marked (s) and the layer's (l), and z is from the slab's highest atom under the layer alone. Atoms count as bonded within 1.22 times the sum of their covalent radii plus 0.1 Å, and hollows of different stacking aren't told apart. Wavenumbers are with the slab held still, so by the reduced mass the stretch of a bond to one of its atoms is too low, by up to about half where that atom is much the lighter. The layer is held still too, so the stretch of a heavy atom's bond to one of its light atoms can be several times too low. The layer's copies are spectators, and whatever the equation names is added to them. Every structure has that same count, which stay whole on the slab but are arranged anew, and its energy is taken against the layer alone, as its own search arranged it, which needn't be the lowest way. What is added can squeeze the spectators into the rest of a small cell, which can cost more than on a wide face at this coverage. Only a metal atom that is added, bare or in a complex, may bond to spectators, and not if one of its ligands is their like. Any other bond to one counts as another species, and so as another step. Whether such a layer would form, or last at a process's temperature, isn't tested here. Each reactant and product is at its lowest found, in a cell of its own with the whole layer. But MoCl4* was sought by landing the free molecule, so a lower form may lie behind a barrier. A path may pass through such a form, and the values still count from the given one.", "the_layer_alone_in_rev-vdW-DF2": {"copies_by_their_bonds": {"C to 4 Mo; O to 1 Mo": 4, "C to 3 Mo; O to 2 Mo": 2, "C to 2 Mo; O to 1 Mo": 1, "C to 2 Mo": 1}}, "search": "The learned potential PET-MAD began 18 scans and 40 guesses with the bonds half made, tried tops in 64 further arrangements of the spectators, and refined the lowest. DFT tried 4 of its lowest paths, and a lower one may exist. Moves between sites, of the spectators too, are taken to be faster than the step.", "known_errors": ["Against 15 barriers of small molecules on Ru, Rh, Ir and NiAl, derived from measurements (three are those of functionals that match molecular beams, one of them RPBE), the mean absolute error was 0.41 eV (46% of the mean size) in rev-vdW-DF2, 0.50 (55%) in r²SCAN+rVV10, 0.35 (39%) in optB88-vdW and 0.16 (18%) in RPBE. On average rev-vdW-DF2 put the 7 from the gas 0.56 eV (77%) too low, the 5 splittings on the surface 0.29 eV (31%) too low and the 3 recombinations 0.28 eV (22%) too high. In rev-vdW-DF2, 29 differences between them of over 0.2 eV (0.87 on average) were 58% off, and 86% had the right sign. So rev-vdW-DF2 missed our pass mark (0.2 eV and 25%, with differences under 50% off and 85% right in sign). RPBE met it. Trends between faces are barely tested. No measured case had a halogen, a precursor or a large ligand, or was on Mo or a silicide.", "In all 26 whole reactions that were checked against tabulated enthalpies (of metal halides, carbonyls and RuO₄), all four methods put the way from the gaseous precursor to the film too far uphill, by a mean 1.6 to 1.9 eV a molecule (47% to 57% of the mean size). Their spread doesn't show this error, and how it's shared among the steps is unknown.", "That check is of clean faces. Among spectators only two values were checked, water's binding among O on Ru and CO's barrier to burning among O on Rh (with 0.44 of a layer, against the measured 0.5), and the mean absolute error was 0.18 eV (20% of the mean size) in rev-vdW-DF2, 0.33 (37%) in r²SCAN+rVV10, 0.18 (21%) in optB88-vdW and 0.27 (30%) in RPBE. These are too few for a pass.", "A lower arrangement may exist. A fragment that is no step's reactant has seldom had such a start.", "Of 161 random states and tops on covered faces, a search twice as long from another seed found one lower by over 0.1 eV for 29 (18%), by 1.12 eV at most, and only a higher one for 25. It found one for 1 of the 2 that had none.", "In 14 random cases with no spin in the narrower cells, VASP's r²SCAN+rVV10 gave the saddles' heights over their two ends within 0.008 eV of this program's on average (1.0% of their mean size), and 0.04 eV at worst."], "outcome": "On the lowest proposed path DFT couldn't converge this step's saddle, so the barrier is only an estimate, which may be too high or too low. The top is no stationary point: DFT relaxed it with its reacting coordinates held where PET-MAD's path was highest, and with springs on any other bond within the adsorbate that was about to part. ", "top_above_the_reactants_eV": {"clean": {"rev-vdW-DF2": 0.06, "r²SCAN+rVV10": 0.05, "optB88-vdW": 0.07, "RPBE": 0.13}}, "top_above_the_free_molecule_eV": {"clean": {"rev-vdW-DF2": -5.91, "r²SCAN+rVV10": -6.16, "optB88-vdW": -5.82, "RPBE": -3.73}}, "entrance": "PET-MAD pressed the molecule through the layer onto the slab and lifted it off in several ways, and DFT relaxed only the highest point of the lowest one or two, with the height of its centre held and springs that keep its bonds from stretching far, which can raise it. A point whose layer then moved by over 0.8 Å is passed over, so the easiest way in may be lower. It lay 4.3 Å from the slab, and at -0.29 eV against the free molecule in rev-vdW-DF2. So no clear barrier over the gas was seen, but the potential may hide one further in. The layer moved by up to 0.3 Å in that relaxation, so a point further in may lie higher.", "in_rev-vdW-DF2": {"apart": {"MoCl4*": "Mo to 4 Mo; Cl to 1 Mo (×3); Cl to 2 Mo"}, "at_the_top": {"bonds_to_the_slab_Å": {"Mo1–Mo(s)": [2.36, 2.48, 3.15, 3.35], "Cl2–Mo(s)": [2.44, 2.53, 2.61], "Cl3–Mo(s)": [2.54], "Cl4–Mo(s)": [2.54], "Cl5–Mo(s)": [2.5, 2.53, 2.59]}, "own_bonds_Å": {"Mo1–Cl3": 2.43, "Mo1–Cl4": 2.45, "Mo1–Cl5": 2.86}, "bader_charge_e": -1.43, "bader_charges_e": {"Mo1": 0.73, "Cl2": -0.53, "Cl3": -0.53, "Cl4": -0.56, "Cl5": -0.54}, "work_function_eV": {"the_layer_alone": 5.71, "with_it": 5.68}, "wavenumbers_cm-1": "43 110 131 134 146 161 175 183 193 198 207 241 249 271 279", "to_the_nearest_spectators_Å": ["Cl4–C(l) 3.05", "Cl3–C(l) 3.16", "Cl5–C(l) 3.16"], "structure_Å": "Mo1 0.00 0.00 0.85; Cl2 2.91 -1.20 1.18; Cl3 1.45 1.39 2.23; Cl4 -0.68 -2.12 1.87; Cl5 -1.37 2.49 1.12; Mo(s) -1.53 -0.84 -1.77; Mo(s) -0.56 1.51 -1.03; Mo(s) 1.55 -0.37 -0.90; Mo(s) 2.27 2.32 0.02; Mo(s) 3.47 -2.32 -0.92; Mo(s) 4.43 0.29 -0.18; Mo(s) -1.58 -3.41 -0.12; Mo(s) -2.65 3.30 -0.91; Mo(s) 0.27 4.17 0.02; C(l) 1.12 -4.54 1.50; C(l) 0.94 4.49 1.92; C(l) -4.25 2.08 -0.13"}}, "notes": ["Past the top further bonds part, to give MoCl2* + 2 Cl*, so the path doesn't end at the equation's products."], "doubts": ["Some of these results are doubtful; see the notes after them."], "notes_on_the_results": {"doubts": ["In rev-vdW-DF2 1 of 5 starts of MoCl4* on the clean face didn't stay as they were. The lowest of those became MoCl2* + 2 Cl*, 1.58 eV below the given state, which may be short-lived.", "On PET-MAD 82 of 112 starts of MoCl4* on the clean face broke up, so it may split as it lands. Its state is only the lowest that stayed whole."]}, "run_times": ["a search for a fragment's layers with the learned potential PET-MAD (110 atoms): 4,876 s on 16 vCPUs (AMD EPYC).", "anneals by molecular dynamics, and relaxations with a learned potential, and not DFT (82 atoms): 76 s on one shared H100.", "relaxations with a learned potential, and not DFT (82 atoms): 2 s on one shared H100.", "rev-vdW-DF2 relaxation of a slab in our DFT code, 5 runs (82 atoms): 141 to 472 s each on 16 vCPUs (AMD EPYC, Intel Xeon).", "rev-vdW-DF2 single point on a slab in our DFT code, with a search for lower electronic states, 3 runs (82 to 87 atoms): 53 to 463 s each on 16 vCPUs (AMD EPYC).", "a search for a fragment's poses with the learned potential PET-MAD (71 atoms): 884 s on 16 vCPUs (AMD EPYC).", "a search for a step's saddles with the learned potential PET-MAD, 2 runs (71 to 87 atoms): 1,117 to 2,326 s each on 16 vCPUs (AMD EPYC, Intel Xeon).", "a search for a fragment's poses among spectators with the learned potential PET-MAD (87 atoms): 1,095 s on 16 vCPUs (AMD EPYC).", "rev-vdW-DF2 search for a saddle and its ends in our DFT code, with the learned potential PET-MAD choosing the steps (87 atoms): 4,662 s on 16 vCPUs (Intel Xeon).", "r²SCAN+rVV10 single point on a slab in our DFT code, with a search for lower electronic states, 2 runs (82 to 87 atoms): 192 to 255 s each on 16 vCPUs (AMD EPYC).", "optB88-vdW single point on a slab in our DFT code, with a search for lower electronic states, 2 runs (82 to 87 atoms): 65 to 89 s each on 16 vCPUs (AMD EPYC).", "RPBE single point on a slab in our DFT code, with a search for lower electronic states, 2 runs (82 to 87 atoms): 43 to 74 s each on 16 vCPUs (AMD EPYC).", "rev-vdW-DF2 force constants of an adsorbate by finite differences in our DFT code (87 atoms): 577 s on 16 vCPUs (Intel Xeon)."]}